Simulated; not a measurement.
{"formula": "C28H28CuN14", "space_group": "P-1", "property": "surface energy and band edges", "of": {"face": "(1 1 1)", "termination": "H, with N (out of C2HN2) at 0.61 Å, C at 0.73 Å, H (out of CH) at 1.57 Å, C at 1.74 Å, HN2 at 1.88 Å, C (out of CH) at 2.42 Å, CHN at 2.62 Å, H at 2.77 Å, H at 2.98 Å, H at 3.16 Å, C2HN (out of C2HN2) at 3.49 Å, CH at 3.64 Å, CH3 at 3.79 Å and C2H2 at 4.38 Å beneath it as cut"}, "method": {"name": "r²SCAN+rVV10 on a slab, with HSE06 for the band edges that are marked so", "program": "dft", "known_error": "Magnets with a gap are untested, and on ten faces of other crystals ionisation energies were on average 0.8 eV too low in r²SCAN and 0.4 eV off in HSE06, and up to 1.7 and 1.1 too low."}, "notes": ["The slab was started in the crystal's magnetic order, and no other was tried at the face.", "The band edges are the crystal's own, and leave out the face's states in the gap.", "Layers, chains or molecules can stay where the learned potential left them, with forces under the limit, so the outer atoms' moves are unsure.", "The moments are sizes, for each element's outermost atoms, however deep those lie. Each is within a sphere whose radius is about 0.4 of its atom's shortest bond, so a change in that bond at the face changes the value by that alone.", "The cut isn't flat, but goes round some atoms.", "The cut breaks 1.8 Cu–N (2.00 Å) bonds per nm², for the two new faces together.", "The slab's atoms weren't shaken in DFT, so any distortion that orders the orbitals at the face may have been missed. In our tests with a U on six faces whose ions have a choice of orbitals, shaking lowered two surface energies, by 12 and 23%.", "The slab is bare and stoichiometric. A learned potential (PET-OMat) chose its cut and starting positions, from which r²SCAN+rVV10 relaxed it, with its middle held. A reconstruction may have been missed.", "The remaining notes are on the crystal's structure and ground state.", "r²SCAN makes azides too stable beside N₂. So an azide can seem stable though the real one would release energy by giving off N₂.", "Without a U, the gap in r²SCAN+rVV10 of a compound with moments on an open d shell can be several times too narrow.", "r²SCAN+rVV10 can choose the wrong magnetic order, or give one to a crystal that really has none."], "caution": "Some of these results are doubtful; see the notes after them.", "values": {"surface_energy_J_per_m2": null, "ionisation_energy_eV": 5.48, "electron_affinity_eV": 3.9, "ionisation_energy_hse06_eV": 6.16, "electron_affinity_hse06_eV": 2.76, "gap_at_face_eV": 1.2, "empty_surface_states_below_conduction_bottom_eV": 0.38, "tensile_surface_stress_averaged_over_directions_N_per_m": 0.1, "outer_atoms_move_out_from_slab_middle_A": {"H": -0.33}, "moment_within_spheres_of_topmost_atoms_μB": {"Cu": 0.6}, "their_moment_within_spheres_in_the_crystal_μB": {"Cu": 0.68}}, "structure": {"cell": {"a": 8.204, "b": 9.253, "c": 9.377, "alpha": 74.41, "beta": 89.72, "gamma": 74.95}, "sites": [["Cu", "1a", 0, 0, 0], ["C", "2i", 0.1152, 0.0582, 0.2814], ["C", "2i", 0.1308, 0.357, 0.4383], ["C", "2i", 0.1783, 0.8132, 0.2922], ["C", "2i", 0.1988, 0.9789, 0.417], ["C", "2i", 0.2125, 0.3904, 0.3082], ["C", "2i", 0.224, 0.3007, 0.5744], ["C", "2i", 0.2728, 0.7633, 0.9104], ["C", "2i", 0.3315, 0.6952, 0.5431], ["C", "2i", 0.3517, 0.9722, 0.897], ["C", "2i", 0.3871, 0.3699, 0.3123], ["C", "2i", 0.3982, 0.281, 0.5795], ["C", "2i", 0.4686, 0.4031, 0.1675], ["C", "2i", 0.4811, 0.3164, 0.4497], ["C", "2i", 0.4825, 0.8718, 0.8531], ["N", "2i", 0.0468, 0.2634, 0.936], ["N", "2i", 0.1044, 0.9533, 0.205], ["N", "2i", 0.1245, 0.357, 0.9065], ["N", "2i", 0.2003, 0.4516, 0.8741], ["N", "2i", 0.2225, 0.9031, 0.9325], ["N", "2i", 0.2368, 0.8238, 0.4222], ["N", "2i", 0.4301, 0.7404, 0.8618], ["H", "2i", 0.0052, 0.6253, 0.568], ["H", "2i", 0.064, 0.1815, 0.2328], ["H", "2i", 0.1407, 0.4322, 0.2015], ["H", "2i", 0.1616, 0.2723, 0.6765], ["H", "2i", 0.1885, 0.7046, 0.2659], ["H", "2i", 0.2007, 0.6783, 0.927], ["H", "2i", 0.2339, 0.0174, 0.5083], ["H", "2i", 0.2755, 0.7081, 0.646], ["H", "2i", 0.3111, 0.5883, 0.5269], ["H", "2i", 0.3416, 0.0875, 0.9068], ["H", "2i", 0.3695, 0.4585, 0.0777], ["H", "2i", 0.3945, 0.1188, 0.1823], ["H", "2i", 0.447, 0.5222, 0.8363], ["H", "2i", 0.47, 0.2389, 0.6863]], "relaxed_in": "r²SCAN+rVV10", "starting_structure": "a measured one from the Crystallography Open Database", "slab": {"atoms": 213, "thickness_A": 17.7, "surface_cell": {"a": 10.65, "b": 11.27, "gamma": 69.0}}}, "ground_state": {"method": "r²SCAN+rVV10", "program": "dft", "energy_above_hull_meV_per_atom": 245, "magnetic_order": "ferromagnetic", "kind_of_order_is_decided_in_this_method": false}, "notes_on_the_results": {"notes": ["Relaxed in a learned potential, the crystal would itself distort in this face's cell. That may have lowered the surface energy by up to 0.03 J/m², so it isn't given as a value. The slab's free planes may have distorted too, so its other values are less sure.", "Relaxing moves N atoms by up to 1.7 Å, so the values are of a face that has rearranged, and may no longer end as it was cut.", "The remaining notes are on the crystal's structure and ground state.", "The crystal's relaxation began in space group P1 with 71 atoms in the primitive cell, and ended within 0.03 Å of the higher symmetry of space group P-1.", "The magnetic order is undecided, since the lowest states are too close to rank with confidence. The spins lie 8.2 Å or more apart and hardly couple, so they would be paramagnetic at all but the lowest temperatures."]}, "run_times": {"this_property": ["The learned potential PET-OMat, first guess at the structure, which DFT may not use (71 atoms): 78 s on 4 vCPUs (AMD EPYC).", "The learned potential PET-OMat, screening and relaxations of candidate slabs, 8 runs: from 8 s (at most 96 atoms) to 15 min (at most 200 atoms, 10 faces) on 16 vCPUs, summing to 45 min.", "r²SCAN+rVV10 single point, 14 runs (spin-polarised): from 37 s (71 atoms, 20 k-points) to 19 min (213 atoms, 35 k-points, cell with vacuum) on 16 vCPUs, summing to 66 min.", "r²SCAN+rVV10 relaxation in a fixed cell, 8 runs (spin-polarised, cell with vacuum): from 3.8 min (142 atoms, 4 k-points, 12 steps) to 17 min (213 atoms, 6 k-points, 21 steps) on 16 vCPUs (Intel Xeon), summing to 73 min.", "r²SCAN+rVV10 single point with band energies, 4 runs (spin-polarised): from 41 s (71 atoms, 12 k-points, bands at 1 k-point) to 12 min (213 atoms, 12 k-points, bands at 17 k-points, cell with vacuum) on 16 vCPUs (Intel Xeon), summing to 32 min.", "HSE06 single point with band energies (71 atoms, 12 k-points, bands at 3 k-points, spin-polarised): 2.5 min on 32 vCPUs (Intel Xeon).", "HSE06 single point (142 atoms, 4 k-points, spin-polarised, cell with vacuum): 13 min on 16 vCPUs (Intel Xeon).", "Together these used 63 vCPU-hours.", "These runs were for 3 cuts of its faces together."]}}